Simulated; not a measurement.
{"material": "a (001) superlattice of perovskite SrTiO₃ and LaAlO₃, with 1 and 1 planes of cations in turn, stress-free", "wanted": "its permittivity, soft modes and gap, as a capacitor's dielectric", "series": ["a (001) superlattice of perovskite SrTiO₃ and another oxide, with 1 and 1 planes of cations in turn, stress-free: that oxide changes", "a (hkl) superlattice of perovskite SrTiO₃ and LaAlO₃, with 1 and 1 planes of cations in turn, stress-free: the layers' plane changes", "a (001) superlattice of perovskite SrTiO₃ and LaAlO₃, stress-free: the number of planes of each changes"], "method": "Plane-wave PAW DFT in VASP 6.6.1 (a patched build, r10), at 0 K and without spin, in a neutral periodic cell, Sr₄La₄Ti₄Al₄O₂₄. It has a cutoff of 600 eV, mostly the GW potentials, a correction for Pulay stress, and 8 k-points, moved a quarter of a step off Γ. The learned potential PET-MAD searched for distortions from 34 shaken starts, and PBEsol relaxed its lowest minimum. Each functional relaxed the atoms and the lattice itself, and went on downhill wherever a vibration at Γ was unstable, alone or with a strain, whose stiffness was taken from the learned potential. So only distortions with this cell's period were tried. Force constants are by central differences: along all 117 directions in PBEsol, and along the soft and polar ones (14 in r²SCAN+rVV10 and 16 in the LDA) in the others, with PBEsol's between the rest. Optical permittivities and Born charges are by perturbation theory, which VASP doesn't have for meta-GGAs. So each permittivity that is labelled r²SCAN+rVV10 has that functional's structure and forces, but PBEsol's optical part and Born charges on that structure. For fields of 1 MV/cm, the atoms are relaxed at fixed strain under the field's forces on their zero-field Born charges, with the symmetry that the field leaves. Gaps are on a finer mesh through Γ. A hybrid's is for the r²SCAN+rVV10 structure, as PBEsol's gap there plus the hybrid's change from it on a coarse mesh. The dielectric-dependent hybrid is PBE0 with its share of exact exchange set to 1 over PBEsol's mean optical permittivity there.", "definitions": "Permittivities are relative and at fixed strain, for one domain with classical ions at 0 K, and have no part from moving walls, hopping defects or carriers. a, b and c are the conventional axes of the ideal perovskite structure, as this cell deforms them. Where it shears them, values along a, b and c are along the three perpendicular directions that lie nearest to them. A mean is a third of the trace. A numerical range is for every force constant being 0.1 eV/Å² stiffer or softer, and a permittivity is given as over a value where a direction that carries a dipole is too flat to resolve. The permittivity between two fields is the change in electric displacement over the change in field, each applied to the relaxed cell. An axis's soft mode is the lowest transverse vibration that gives at least a tenth of the ions' permittivity along it, or else the one that gives most. Where several give about a tenth, a slight change in the forces can change which that is. A negative frequency is an imaginary one. A polar distortion is one that allows a polarisation which the ions on their ideal sites wouldn't, and may be only a dopant's off-centring. Shifts are from the nearest ideal sites, less the anions' mean shift. Their polarisation has no part from the electrons, and includes that of the atoms that move around a dopant or vacancy, which isn't ferroelectricity. Space groups hold within 0.012 Å, and coordinations are Hoppe's effective ones. A cell's framework is the bonds of the cations on Ti's sites, up to 1.3 times each one's mean length. The cell counts as its phase while it keeps most of the ideal framework's bonds, gains few others, and keeps roughly its shape, so it may be tilted, distorted, or rebuilt around a dopant.", "known_errors": ["Against measurements, where the first method is judged by marks that were set beforehand. In these checks alone, a cell with any polar distortion counts as having a 1/ε of 0, since none of the measured crystals is ferroelectric.", "1/ε of titanates and KTaO₃ at room temperature, in r²SCAN+rVV10, PBEsol and the LDA: 5 values are off by a mean 46%, 61% and 32%, or with signs −43%, −61% and −12% (mark 20%). That misses. Scored again afterwards, with each polar cell's own permittivity: 5 values are off by a mean 36%, 42% and 32%, or with signs −33%, −41% and −12%.", "1/ε of rutile, titanates and BaZrO₃ under 50 K, in r²SCAN+rVV10, PBEsol and the LDA: 6 values are off by a mean 32%, 49% and 31%, or with signs −27%, −49% and −2.7% (mark 20%). That misses.", "1/ε between undoped oxides or their axes, in r²SCAN+rVV10, PBEsol and the LDA: 20 changes are off by 23%, 24% and 26% of their mean size (mark 50%); the sign is right in 20, 20 and 20 of 20 (mark 80%). That passes. Scored again afterwards, with each polar cell's own permittivity: 20 changes are off by 24%, 26% and 26% of their mean size; the sign is right in 20, 19 and 20 of 20.", "Whether a crystal, alloy or strained film is ferroelectric when cold, in r²SCAN+rVV10, PBEsol and the LDA: it's right in 17, 15 and 17 of 19 (mark 80%). That passes.", "SrTiO₃'s permittivity between ±1 MV/cm at room temperature, from a fit that is probably extrapolated, and which of two directions in rutile a field lowers more, in r²SCAN+rVV10, PBEsol and the LDA: 1 value is off by 39%, 54% and 17%, or with signs 39%, 54% and 17% (mark 30%); the sign is right in 1, 1 and 1 of 1 (mark 100%). That misses.", "Undoped oxides' soft modes at room temperature, in r²SCAN+rVV10, PBEsol and the LDA: 11 values are off by a mean 17%, 27% and 15%, or with signs −14%, −27% and −9% (mark 15%). That misses.", "Undoped oxides' lattice constants at room temperature, in r²SCAN+rVV10, PBEsol and the LDA: 12 values are off by a mean 0.2%, 0.3% and 1.2%, or with signs −0.2%, −0.3% and −1.2% (mark 0.5%). That passes.", "Undoped oxides' optical permittivity, which for the first method is PBEsol's on its structure, in r²SCAN+rVV10, PBEsol and the LDA: 7 values are off by a mean 15%, 16% and 15%, or with signs 15%, 16% and 15% (mark 10%). That misses.", "Undoped oxides' gaps, mostly optical ones, in HSE06, the dielectric-dependent hybrid, r²SCAN+rVV10, PBEsol and the LDA: 18 values are off by a mean 8%, 6%, 29%, 42% and 40%, or with signs −2.6%, 3.0%, −29%, −42% and −40% (mark 10%); 11 changes are off by 38%, 20%, 38%, 48% and 43% of their mean size (mark 50%); the sign is right in 10, 11, 10, 9 and 10 of 11 (mark 80%). That passes.", "No superlattice has a check against measurements.", "Undoped SrTiO₃ is slightly ferroelectric here in r²SCAN+rVV10 and PBEsol, but not in the LDA, so a change that undoes this can raise its permittivity. The real crystal isn't polar even when cold, because of its ions' quantum motion, which is left out here.", "A ferroelectric cell's permittivity is that of one frozen domain. So a dopant or strain that makes it more polar can lower it here, and yet raise it at room temperature, by bringing the Curie point nearer. No such permittivity has a check against measurements.", "A finer k-mesh moved a soft mode's force constant by up to 0.1 eV/Å² in rutile, anatase and SrTiO₃, which is about 3% of a permittivity of 100, and 30% of one of 1,000. Equivalent axes can differ by as much. Four cases were repeated whole on finer meshes, which moved their gaps by under 1%.", "In the first 63 repeats in Quantum ESPRESSO, with other potentials, PBEsol's 1/ε differed by a median 3%. Soft crystals differed more: KTaO₃'s permittivity was about 330 here and 2,500 there, and BaO's 109 and 75.", "The learned potential slightly favours polar forms. Of the first 135 cells that were searched again from another seed, two ended lower, by 1 and 4 meV per formula unit. "], "static_permittivity_normal_to_the_layers": {"r²SCAN+rVV10": 26.7, "PBEsol": 28.2, "LDA": 26.0}, "static_permittivity_along_a_b_c": {"r²SCAN+rVV10": [67.6, 67.6, 26.7], "PBEsol": [81.3, 81.3, 28.2], "LDA": [61.0, 61.0, 26.0]}, "mean_static_permittivity": {"r²SCAN+rVV10": 54.0, "PBEsol": 63.6, "LDA": 49.3}, "optical_permittivity_along_a_b_c": {"PBEsol on the r²SCAN+rVV10 structure": [5.42, 5.42, 5.24], "PBEsol": [5.41, 5.41, 5.25], "LDA": [5.4, 5.4, 5.24]}, "normal to the layers": {"static_permittivity's_numerical_range": {"r²SCAN+rVV10": [26.4, 27.0], "PBEsol": [27.9, 28.6], "LDA": [25.7, 26.3]}, "permittivity_between_fields_of_±1_MV_per_cm": {"r²SCAN+rVV10": 26.7, "PBEsol": 28.2, "LDA": 25.9}, "polarisation_gained_in_each_field_uC_per_cm2": {"r²SCAN+rVV10": [2.28, 2.27], "PBEsol": [2.41, 2.4], "LDA": [2.21, 2.21]}, "energy_stored_in_each_field_J_per_cm3": {"r²SCAN+rVV10": [1.14, 1.12], "PBEsol": [1.21, 1.2], "LDA": [1.11, 1.1]}}, "soft_mode_along_a_b_c_per_cm": {"r²SCAN+rVV10": [125, 125, 184], "PBEsol": [118, 118, 178], "LDA": [162, 162, 188]}, "its_share_of_the_ions'_permittivity": {"r²SCAN+rVV10": [0.1, 0.1, 0.15], "PBEsol": [0.14, 0.14, 0.36], "LDA": [0.37, 0.37, 0.3]}, "the_cell's_lowest_and_highest_optical_vibration_per_cm": {"PBEsol": [66, 797]}, "gap_eV": {"r²SCAN+rVV10": 2.31, "PBEsol": 1.99, "LDA": 1.97, "HSE06": 3.45, "dielectric-dependent hybrid": 3.63}, "dielectric-dependent_hybrid's_share_of_exact_exchange": 0.187, "space_group": {"r²SCAN+rVV10": "P4bm, barely polar", "PBEsol": "P4bm, barely polar", "LDA": "P4bm, barely polar"}, "a_b_c_A": {"r²SCAN+rVV10": [3.825, 3.825, 3.866], "PBEsol": [3.817, 3.817, 3.864], "LDA": [3.784, 3.784, 3.834]}, "angles_deg": {"r²SCAN+rVV10": [90.0, 90.0, 90.0], "PBEsol": [90.0, 90.0, 90.0], "LDA": [90.0, 90.0, 90.0]}, "volume_per_formula_unit_A3": {"r²SCAN+rVV10": 56.55, "PBEsol": 56.3, "LDA": 54.88}, "mean_polar_shift_of_Ti_along_a_b_c_A": {"r²SCAN+rVV10": [0.0, 0.0, -0.049], "PBEsol": [0.0, 0.0, -0.041], "LDA": [0.0, 0.0, -0.044]}, "polarisation_of_the_ions'_shifts_by_formal_charges_uC_per_cm2": {"r²SCAN+rVV10": 0.4, "PBEsol": 0.7, "LDA": 0.5}, "mean_angle_at_the_anions_that_join_octahedra_deg": {"r²SCAN+rVV10": 170.9, "PBEsol": 170.1, "LDA": 170.1}, "what_explains_them_in_r²SCAN+rVV10": {"by_element": {"Sr": {"mean_bond_A": 2.694, "shortest_bond_A": 2.62, "coordination": 11.0, "largest_shift_A": 0.12, "mean_PBEsol_born_charge_along_a_b_c_e": [2.54, 2.54, 2.98]}, "La": {"mean_bond_A": 2.637, "shortest_bond_A": 2.539, "coordination": 10.8, "largest_shift_A": 0.14, "mean_PBEsol_born_charge_along_a_b_c_e": [4.34, 4.34, 4.04]}, "Ti": {"mean_bond_A": 1.944, "shortest_bond_A": 1.893, "coordination": 6.0, "largest_shift_A": 0.05, "mean_PBEsol_born_charge_along_a_b_c_e": [6.83, 6.83, 5.25]}, "Al": {"mean_bond_A": 1.916, "shortest_bond_A": 1.908, "coordination": 6.0, "largest_shift_A": 0.02, "mean_PBEsol_born_charge_along_a_b_c_e": [2.96, 2.96, 3.86]}, "O": {"largest_shift_A": 0.35, "mean_PBEsol_born_charge_along_a_b_c_e": [-2.78, -2.78, -2.69]}}, "framework's_bonds": {"ideal": 48, "lost": 0, "new": 0}, "valence_edge": {"over_the_mean_potential_at_the_oxygen_cores_eV": 122.18, "elements'_shares": {"O": 0.95}}, "conduction_edge": {"over_the_mean_potential_at_the_oxygen_cores_eV": 124.49, "elements'_shares": {"Ti": 0.96}}}, "changes": {"from": "perovskite SrTiO₃, stress-free", "1000 over the mean static permittivity": {"r²SCAN+rVV10": 17.0, "PBEsol": 12.6, "LDA": 18.8, "methods_agree_on_the_sign": "yes"}, "the gap, in eV": {"r²SCAN+rVV10": -0.07, "PBEsol": -0.13, "LDA": -0.01, "HSE06": -0.04, "dielectric-dependent hybrid": 0.21, "methods_agree_on_the_sign": "no"}}, "a_further_search": "A search three times as long as the first, from another seed, ended no more than 0.5 meV per formula unit lower in PBEsol.", "r²SCAN+rVV10_structure": {"cell_A": [[7.649, 0.0, 0.0], [0.0, 7.649, 0.0], [0.0, 0.0, 7.731]], "fractional_positions": {"Sr": "0.0000 0.0000 0.9849; 0.0000 0.5000 0.9849; 0.5000 0.0000 0.9849; 0.5000 0.5000 0.9849", "La": "0.0000 0.0000 0.5181; 0.0000 0.5000 0.5181; 0.5000 0.0000 0.5181; 0.5000 0.5000 0.5181", "Ti": "0.2500 0.2500 0.2438; 0.2500 0.7500 0.2438; 0.7500 0.2500 0.2438; 0.7500 0.7500 0.2438", "Al": "0.2500 0.2500 0.7521; 0.2500 0.7500 0.7521; 0.7500 0.2500 0.7521; 0.7500 0.7500 0.7521", "O": "0.2500 0.2500 0.9989; 0.0000 0.2957 0.2569; 0.2043 0.0000 0.2569; 0.2500 0.2500 0.5024; 0.0000 0.2418 0.7430; 0.2582 0.0000 0.7430; 0.2500 0.7500 0.9989; 0.0000 0.7043 0.2569; 0.2957 0.5000 0.2569; 0.2500 0.7500 0.5024; 0.0000 0.7582 0.7430; 0.2418 0.5000 0.7430; 0.7500 0.2500 0.9989; 0.5000 0.2043 0.2569; 0.7957 0.0000 0.2569; 0.7500 0.2500 0.5024; 0.5000 0.2582 0.7430; 0.7418 0.0000 0.7430; 0.7500 0.7500 0.9989; 0.5000 0.7957 0.2569; 0.7043 0.5000 0.2569; 0.7500 0.7500 0.5024; 0.5000 0.7418 0.7430; 0.7582 0.5000 0.7430"}}, "run_times": ["a search with the learned potential PET-MAD, 4 runs (20 to 40 atoms): 97 to 321 s each on 16 vCPUs (AMD EPYC).", "PBEsol relaxation in VASP, 3 runs (40 atoms): 329 to 464 s each on 32 vCPUs (AMD EPYC, Intel Xeon).", "PBEsol forces on displaced atoms in VASP, 2 runs (40 atoms): 1,205 to 1,371 s each on 32 vCPUs (AMD EPYC).", "r²SCAN+rVV10 relaxation in VASP (40 atoms): 1,391 s on 32 vCPUs (AMD EPYC).", "PBEsol permittivity and Born charges by perturbation theory in VASP, 2 runs (40 atoms): 1,353 to 1,815 s each on 32 vCPUs (AMD EPYC, Intel Xeon).", "r²SCAN+rVV10 forces on displaced atoms in VASP, 3 runs (40 atoms): 629 to 1,380 s each on 32 vCPUs (AMD EPYC, Intel Xeon).", "r²SCAN+rVV10 relaxation under constant forces in VASP, 2 runs (40 atoms): 687 to 1,049 s each on 32 vCPUs (Intel Xeon).", "r²SCAN+rVV10 levels on a fine mesh in VASP (40 atoms): 551 s on 32 vCPUs (Intel Xeon).", "PBEsol relaxation under constant forces in VASP, 2 runs (40 atoms): 298 to 335 s each on 32 vCPUs (AMD EPYC, Intel Xeon).", "PBEsol levels on a fine mesh in VASP, 2 runs (40 atoms): 372 to 759 s each on 32 vCPUs (AMD EPYC, Intel Xeon).", "LDA relaxation in VASP (40 atoms): 594 s on 32 vCPUs (AMD EPYC).", "LDA forces on displaced atoms in VASP, 2 runs (40 atoms): 158 to 772 s each on 32 vCPUs (AMD EPYC, Intel Xeon).", "LDA permittivity and Born charges by perturbation theory in VASP (40 atoms): 1,074 s on 32 vCPUs (AMD EPYC).", "LDA relaxation under constant forces in VASP, 2 runs (40 atoms): 162 to 234 s each on 32 vCPUs (Intel Xeon).", "LDA levels on a fine mesh in VASP (40 atoms): 293 s on 32 vCPUs (Intel Xeon).", "HSE06 single point in VASP, 3 runs (20 to 40 atoms): 255 to 710 s each on 32 vCPUs (AMD EPYC, Intel Xeon).", "dielectric-dependent hybrid single point in VASP (40 atoms): 738 s on 32 vCPUs (AMD EPYC).", "PBEsol relaxation in VASP, 6 runs (20 atoms): 97 to 380 s each on 16 vCPUs (AMD EPYC, Intel Xeon).", "PBEsol forces on displaced atoms in VASP, 4 runs (20 atoms): 868 to 1,289 s each on 16 vCPUs (AMD EPYC, Intel Xeon).", "r²SCAN+rVV10 relaxation in VASP, 3 runs (20 atoms): 293 to 1,237 s each on 16 vCPUs (AMD EPYC).", "PBEsol permittivity and Born charges by perturbation theory in VASP, 2 runs (20 atoms): 805 to 1,308 s each on 16 vCPUs (AMD EPYC).", "r²SCAN+rVV10 forces on displaced atoms in VASP, 5 runs (20 atoms): 537 to 840 s each on 16 vCPUs (AMD EPYC).", "LDA relaxation in VASP, 2 runs (20 atoms): 229 to 856 s each on 16 vCPUs (AMD EPYC).", "LDA forces on displaced atoms in VASP, 3 runs (20 atoms): 135 to 360 s each on 16 vCPUs (AMD EPYC).", "PBEsol levels on a fine mesh in VASP, 2 runs (20 atoms): 130 to 176 s each on 16 vCPUs (AMD EPYC)."]}